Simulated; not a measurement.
{"material": "amorphous SiO₂/largely crystalline HfO₂ with an oxide layer of 50% In and 50% La, at 10.9×10¹⁴ cations/cm²", "family": "thinner and thicker dipole layers between amorphous silica and largely crystalline hafnia", "design": {"dopant": "In", "codopant": "La", "share": 50, "cations": 12}, "added_cations_1e14_per_cm2": {"In": 5.44, "La": 5.44}, "method": "Learned potentials made this structure. NEP89 quenched the two films, and PET-MAD relaxed them, and then, with every mass set to 25 u, melted the middle of the stack at 5000 K, held it at 3200 K for 4.5 ps, cooled it to 1400 K in 9 ps and then to 100 K, and relaxed it. r²SCAN at 500 eV (PAW, Γ point, dipole correction) then relaxed it for up to 12 steps, towards 0.12 eV/Å. Atoms tagged 0 stayed where the potentials put them, and those tagged 2 moved as one body. The undoped stacks' and crystalline oxides' values were calculated beforehand in the DFT code, with the same PAW files. A threshold shift is the vacuum step of a blank, which is the same stack with a layer of HfO₂, less this stack's. The blank's layer has as many cations as this one. What HSE06 adds to the blank is taken from a blank with eight. No cell was tested for whether bonds still join the silica to the hafnia.", "check_against_measurements": "At this dose the method failed its check. With La, Al and Y, mean shifts from the blank were 0.37 V off, where predicting no shift gives 0.29, though the three came out in the measured order. From the stack with no layer, which wasn't the check's zero, they were 0.20 V off. The measured values were interpolated or scaled from other doses, and the other elements and quantities are unchecked at this one. No measured shift was compared for In. Measured with La alone, in other stacks: −55 mV for each 10¹⁴/cm² (Suarez-Segovia et al., IEEE Electron Device Letters), and −0.35 V from a cap of unknown dose (Sato et al., VLSI Symposium 2008).", "limits": "There is no silicon channel, gate metal or fixed charge, and the layer was put at the interface by hand. The potentials have no explicit long-range electrostatics. PET-MAD's energies favour large dipoles more than r²SCAN's do, so it probably exaggerates differences between layers. The slab's free faces can set its gap. The melt's height is fixed by an assumed volume for each oxide, which the added thickness mostly repeats.", "note": "This is one small glass. Its step scatters from glass to glass by 0.6 to 1.2 V, depending on the layer, so only the mean of many is a prediction. A state's shares are as the DFT code divides it among the atoms, and another division would give other shares.", "zero_of_the_shifts": "The blank only adds HfO₂ to HfO₂, which should shift nothing, yet its vacuum step lies 0.41 ± 0.05 V from that of the stack with no layer, for an unknown cause. So the zero of these shifts is unsure by about that much, and those from the blank were mostly more negative than the measured ones.", "threshold_shift_of_all_cells_V": {"mean": -0.712, "standard_error": 0.066, "cells": 126, "mean_from_the_stack_with_no_layer": -0.309}, "r2SCAN": {"vacuum_step_hafnia_less_silica_eV": -0.367, "slab_gap_eV": 2.64, "highest_filled_state_shares": {"O": 0.94, "Si": 0.0, "Hf": 0.04, "La": 0.02, "In": 0.0}, "lowest_empty_state_shares": {"O": 0.58, "Si": 0.05, "Hf": 0.03, "La": 0.05, "In": 0.3}, "threshold_shift_V": -0.918, "largest_force_left_eV_per_angstrom": 0.117, "dopants": {"In": {"effective_coordination_number": 4.39, "oxygen_bond_angstrom": 2.113, "share_of_its_oxygens_on_Si": 0.35, "share_of_its_oxygens_on_Hf": 0.52}, "La": {"effective_coordination_number": 5.8, "oxygen_bond_angstrom": 2.455, "share_of_its_oxygens_on_Si": 0.39, "share_of_its_oxygens_on_Hf": 0.65}}, "Si_O_Si_bridges": 41, "oxygens_on_one_Si": 14, "O_O_bonds": 0}, "structure_from_the_learned_potentials": {"cell_angstrom": [10.5, 10.5, 31.0], "elements": "O O Si Si Si Si O Si O O O Si O O O O O O O O Si Si Si Si O O O O O O O Si O O O O O O Si O Si O O O Si Si Si Si O O Si Si Si O O O Si O O O O O O Si Si Si O O O O O O Hf O O O Hf O Hf O O Hf Hf O Hf O O O O Hf O Hf Hf O O O O O O O O O O O O O O O O Hf O O Hf Hf O Hf O O O O Hf Hf Hf O Hf Hf Hf Hf O O O O O O Hf O O O O Hf Hf O O Hf O O La La O La O O La O In O O O La O In O O O In O O La In O In O In O", "tags": "010000111110011101010010010000100010011011011011111011111011000100110000112111222221222122211122112221212111111212222112121212211211222112112121111111111111111111111111111111", "positions_angstrom": [[1.488, 1.186, 7.097], [3.561, 1.631, 9.746], [5.208, 3.607, 6.441], [2.001, 6.512, 8.662], [0.108, 1.765, 7.792], [2.524, 10.424, 6.871], [9.181, 2.768, 11.284], [0.538, 3.203, 15.897], [4.105, 2.756, 11.974], [1.687, 3.199, 10.854], [2.949, 9.849, 14.41], [10.142, 4.735, 8.091], [2.964, 9.984, 8.39], [8.176, 7.095, 9.888], [5.811, 9.848, 13.081], [1.856, 2.184, 15.822], [0.076, 7.246, 5.298], [7.331, 9.238, 11.044], [6.92, 10.474, 6.31], [5.274, 7.609, 11.69], [5.449, 0.636, 6.644], [6.545, 5.991, 6.583], [5.13, 3.577, 12.935], [3.738, 6.014, 6.306], [5.057, 3.62, 8.058], [6.692, 3.067, 12.57], [7.717, 6.801, 5.827], [5.443, 2.107, 5.964], [2.614, 6.814, 5.474], [1.752, 9.341, 5.939], [1.904, 7.361, 10.068], [5.653, 4.68, 9.121], [9.348, 0.839, 7.282], [1.266, 7.563, 7.666], [5.143, 5.157, 12.638], [9.539, 5.99, 7.271], [3.376, 6.123, 7.891], [4.744, 9.836, 10.528], [7.738, 3.601, 11.404], [9.103, 8.836, 6.412], [5.781, 9.176, 11.617], [0.155, 1.688, 9.406], [10.342, 3.314, 7.311], [0.602, 1.11, 12.068], [6.252, 3.178, 17.169], [9.23, 7.217, 6.227], [3.348, 3.04, 10.559], [4.718, 6.678, 12.905], [6.768, 3.918, 10.085], [9.241, 4.719, 9.442], [0.285, 2.209, 10.956], [4.172, 0.146, 9.269], [0.599, 7.915, 10.919], [4.531, 3.17, 14.386], [8.23, 5.123, 11.794], [10.321, 6.48, 11.265], [8.971, 5.868, 10.564], [7.96, 9.428, 8.507], [4.164, 4.453, 10.053], [1.226, 4.59, 15.407], [6.523, 4.466, 6.015], [3.907, 4.44, 5.878], [3.986, 0.092, 6.124], [8.36, 8.716, 9.899], [1.427, 7.761, 6.049], [8.323, 10.082, 7.08], [5.396, 7.242, 14.271], [0.956, 8.475, 12.377], [5.176, 6.732, 6.116], [1.083, 5.178, 8.702], [6.45, 5.825, 8.234], [5.37, 0.556, 8.263], [0.821, 1.379, 21.583], [5.919, 0.354, 22.05], [7.613, 4.251, 23.88], [0.089, 2.98, 17.457], [7.452, 1.663, 21.569], [9.273, 5.759, 22.109], [7.614, 8.032, 25.259], [0.618, 6.786, 23.678], [4.113, 4.257, 23.89], [5.864, 5.368, 24.163], [4.112, 8.035, 25.265], [2.145, 9.591, 17.96], [5.864, 0.124, 24.172], [0.614, 4.256, 23.889], [9.363, 1.486, 25.652], [7.227, 6.898, 16.81], [2.362, 1.491, 25.659], [4.113, 2.787, 25.283], [5.864, 1.488, 25.65], [0.466, 6.698, 21.523], [7.491, 7.077, 21.632], [5.626, 2.167, 19.916], [2.364, 9.184, 25.696], [2.363, 3.936, 25.702], [3.788, 0.448, 19.76], [9.873, 0.236, 17.735], [9.36, 3.932, 25.701], [0.616, 9.51, 23.88], [4.106, 1.538, 23.696], [2.727, 3.749, 18.292], [2.362, 6.741, 25.643], [5.826, 2.999, 22.088], [7.612, 1.534, 23.694], [5.939, 4.326, 18.291], [4.882, 2.267, 16.887], [5.933, 5.598, 22.023], [0.57, 5.44, 19.948], [6.121, 4.188, 20.425], [2.692, 2.772, 21.354], [4.101, 6.786, 23.679], [8.413, 7.01, 18.415], [0.615, 8.034, 25.264], [5.866, 9.179, 25.691], [2.364, 0.129, 24.177], [7.614, 9.506, 23.873], [2.119, 7.976, 21.326], [9.263, 8.038, 20.807], [4.112, 9.511, 23.88], [2.587, 9.373, 19.925], [0.613, 2.786, 25.284], [4.34, 1.56, 21.516], [9.365, 6.736, 25.631], [9.282, 9.762, 19.494], [9.363, 5.367, 24.163], [2.363, 5.374, 24.168], [4.148, 6.942, 21.484], [4.186, 5.334, 20.141], [5.866, 3.933, 25.702], [7.449, 2.156, 17.617], [2.472, 0.259, 22.027], [5.862, 6.739, 25.63], [0.615, 1.538, 23.697], [7.613, 2.784, 25.28], [2.267, 5.54, 21.989], [8.042, 3.416, 20.533], [9.362, 9.177, 25.689], [4.058, 8.0, 19.638], [3.505, 7.899, 15.185], [9.365, 0.123, 24.172], [0.707, 10.432, 20.113], [7.612, 6.78, 23.676], [2.304, 4.338, 20.182], [9.397, 0.771, 22.013], [3.727, 6.046, 16.257], [7.204, 8.447, 15.017], [0.682, 6.317, 13.835], [10.062, 8.116, 18.247], [4.829, 0.727, 14.791], [5.812, 8.077, 21.622], [7.024, 0.151, 15.722], [5.07, 6.643, 17.983], [9.06, 5.208, 17.734], [1.079, 10.259, 13.517], [9.981, 8.876, 10.194], [6.684, 3.928, 15.797], [9.048, 6.569, 14.644], [1.796, 1.512, 18.17], [7.237, 6.12, 19.842], [0.524, 9.116, 16.699], [4.87, 8.845, 16.328], [7.855, 0.563, 19.921], [9.6, 2.943, 15.141], [8.791, 1.201, 16.172], [10.137, 10.157, 15.05], [1.476, 7.746, 15.448], [5.99, 0.262, 18.521], [8.337, 5.046, 15.774], [0.592, 2.737, 20.093], [3.343, 3.954, 16.157], [7.523, 8.852, 18.691], [9.581, 3.843, 19.167], [3.154, 6.836, 13.345]]}, "structure_after_r2SCAN": {"cell_angstrom": [10.5, 10.5, 31.0], "elements": "O O Si Si Si Si O Si O O O Si O O O O O O O O Si Si Si Si O O O O O O O Si O O O O O O Si O Si O O O Si Si Si Si O O Si Si Si O O O Si O O O O O O Si Si Si O O O O O O Hf O O O Hf O Hf O O Hf Hf O Hf O O O O Hf O Hf Hf O O O O O O O O O O O O O O O O Hf O O Hf Hf O Hf O O O O Hf Hf Hf O Hf Hf Hf Hf O O O O O O Hf O O O O Hf Hf O O Hf O O La La O La O O La O In O O O La O In O O O In O O La In O In O In O", "tags": "010000111110011101010010010000100010011011011011111011111011000100110000112111222221222122211122112221212111111212222112121212211211222112112121111111111111111111111111111111", "positions_angstrom": [[1.488, 1.186, 7.097], [3.577, 1.626, 9.768], [5.208, 3.607, 6.441], [2.001, 6.512, 8.662], [0.108, 1.765, 7.792], [2.524, 10.424, 6.871], [9.268, 2.805, 11.241], [1.036, 3.216, 15.574], [4.176, 2.816, 11.96], [1.744, 3.247, 10.818], [3.305, 9.964, 14.221], [10.142, 4.735, 8.091], [2.964, 9.984, 8.39], [8.232, 7.145, 9.896], [5.99, 9.878, 12.98], [2.221, 2.075, 15.479], [0.076, 7.246, 5.298], [7.515, 9.386, 11.012], [6.92, 10.474, 6.31], [5.596, 7.639, 11.494], [5.449, 0.636, 6.644], [6.545, 5.991, 6.583], [5.286, 3.648, 12.818], [3.738, 6.014, 6.306], [5.057, 3.62, 8.058], [6.791, 3.021, 12.47], [7.717, 6.801, 5.827], [5.443, 2.107, 5.964], [2.614, 6.814, 5.474], [1.752, 9.341, 5.939], [1.995, 7.371, 10.042], [5.653, 4.68, 9.121], [9.348, 0.839, 7.282], [1.266, 7.563, 7.666], [5.366, 5.195, 12.407], [9.539, 5.99, 7.271], [3.376, 6.123, 7.891], [4.821, 9.852, 10.498], [7.821, 3.62, 11.332], [9.103, 8.836, 6.412], [5.952, 9.238, 11.515], [0.199, 1.7, 9.389], [10.342, 3.314, 7.311], [0.709, 1.138, 11.999], [6.8, 3.265, 16.852], [9.23, 7.217, 6.227], [3.392, 3.062, 10.55], [5.086, 6.736, 12.745], [6.803, 3.916, 10.038], [9.254, 4.755, 9.441], [0.357, 2.247, 10.924], [4.172, 0.146, 9.269], [0.692, 7.973, 10.854], [4.78, 3.355, 14.314], [8.276, 5.145, 11.76], [10.398, 6.547, 11.209], [9.032, 5.917, 10.566], [7.96, 9.428, 8.507], [4.182, 4.483, 10.03], [1.793, 4.586, 15.09], [6.523, 4.466, 6.015], [3.907, 4.44, 5.878], [3.986, 0.092, 6.124], [8.466, 8.754, 9.87], [1.427, 7.761, 6.049], [8.323, 10.082, 7.08], [5.843, 7.255, 14.073], [1.131, 8.57, 12.259], [5.176, 6.732, 6.116], [1.083, 5.178, 8.702], [6.45, 5.825, 8.234], [5.37, 0.556, 8.263], [1.535, 1.563, 21.228], [6.617, 0.537, 21.673], [8.333, 4.413, 23.506], [0.668, 3.132, 17.16], [8.142, 1.857, 21.21], [9.996, 5.897, 21.73], [8.334, 8.194, 24.885], [1.338, 6.947, 23.304], [4.834, 4.419, 23.516], [6.584, 5.53, 23.789], [4.832, 8.197, 24.891], [2.802, 9.723, 17.616], [6.584, 0.285, 23.798], [1.334, 4.418, 23.515], [10.083, 1.648, 25.278], [7.818, 7.087, 16.478], [3.083, 1.653, 25.285], [4.833, 2.949, 24.909], [6.584, 1.65, 25.275], [1.15, 6.894, 21.167], [8.203, 7.243, 21.284], [6.289, 2.357, 19.562], [3.084, 9.345, 25.322], [3.084, 4.097, 25.328], [4.439, 0.646, 19.385], [10.486, 0.398, 17.484], [10.08, 4.093, 25.327], [1.336, 9.672, 23.505], [4.826, 1.7, 23.322], [3.341, 3.915, 17.952], [3.082, 6.903, 25.269], [6.526, 3.18, 21.724], [8.332, 1.695, 23.32], [6.53, 4.476, 17.92], [5.495, 2.256, 16.676], [6.635, 5.768, 21.645], [1.262, 5.639, 19.575], [6.797, 4.357, 20.047], [3.385, 2.948, 21.005], [4.822, 6.948, 23.305], [9.076, 7.189, 18.048], [1.336, 8.195, 24.89], [6.586, 9.341, 25.317], [3.084, 0.291, 23.803], [8.334, 9.668, 23.499], [2.837, 8.136, 20.962], [9.975, 8.258, 20.608], [4.832, 9.672, 23.505], [3.282, 9.548, 19.572], [1.333, 2.948, 24.91], [5.031, 1.733, 21.151], [10.085, 6.898, 25.257], [9.952, 9.953, 19.281], [10.084, 5.529, 23.789], [3.083, 5.535, 23.794], [4.872, 7.131, 21.137], [4.86, 5.542, 19.774], [6.587, 4.095, 25.328], [8.065, 2.331, 17.291], [3.188, 0.431, 21.66], [6.582, 6.901, 25.256], [1.335, 1.7, 23.323], [8.334, 2.946, 24.906], [2.961, 5.704, 21.623], [8.712, 3.606, 20.157], [10.082, 9.338, 25.315], [4.82, 8.246, 19.313], [3.954, 8.072, 14.976], [10.085, 0.285, 23.798], [1.422, 10.632, 19.758], [8.332, 6.942, 23.301], [2.976, 4.524, 19.862], [10.107, 0.899, 21.606], [4.162, 6.314, 16.102], [7.692, 8.612, 14.665], [1.125, 6.419, 13.681], [10.75, 8.258, 18.075], [5.197, 0.839, 14.697], [6.538, 8.249, 21.306], [7.5, 0.252, 15.49], [5.715, 6.851, 17.672], [9.692, 5.393, 17.325], [1.437, 10.359, 13.393], [10.091, 8.912, 10.084], [7.138, 3.999, 15.434], [9.479, 6.654, 14.297], [2.398, 1.662, 17.85], [7.944, 6.29, 19.469], [1.077, 9.289, 16.481], [5.384, 9.036, 16.026], [8.508, 0.756, 19.574], [10.084, 3.027, 14.848], [9.308, 1.272, 15.906], [10.449, 10.15, 14.842], [1.924, 7.848, 15.257], [6.639, 0.384, 18.208], [8.766, 5.152, 15.465], [1.262, 2.951, 19.782], [3.776, 4.265, 15.938], [8.215, 9.004, 18.405], [10.262, 4.078, 18.824], [3.54, 6.993, 13.173]]}, "run_times": ["melt and quench of 2 cells with the learned potential PET-MAD, 64 runs (174 atoms): 2,218 to 4,965 s each on 4 vCPUs (AMD EPYC, Intel Xeon).", "r²SCAN relaxation, 128 runs (174 atoms): 149 to 1,180 s each on 16 vCPUs (AMD EPYC, Intel Xeon).", "HSE06 single point, 4 runs (174 atoms): 470 to 795 s each on 16 vCPUs (AMD EPYC, Intel Xeon)."]}